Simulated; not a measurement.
{"formula": "ZrTa2C", "space_group": "Cmmm", "property": "relaxed structure and formation energy", "method": {"name": "r²SCAN", "program": "dft", "known_error": "On alloys and other crystals with few anions or none in our tests, it missed measured formation enthalpies by 0.05 eV per atom and volumes by 1.5% on average. Its competing phases and elements may have used one too. Put on one zero, their energies agreed within 0.13 meV per atom in nine of ten, but about one magnetic run in fifty ended in another state."}, "notes": ["A learned potential took the relaxation's first steps, and DFT finished it. No distortion of lower symmetry was looked for, except any that an order of spins or orbitals brings, so the crystal may be unstable against one.", "The values with spin–orbit coupling rest on a further run, with no atom moved. All the others leave it out.", "The hull is built from a list of measured and predicted phases of these elements, in the same method. Most of those were relaxed by a learned potential and then loosely by DFT, which in a few left the potential's cell as it was.", "In our tests the cohesive energies of 22 transition metals missed by 0.4 eV per atom on average, and a compound carries its elements' errors in proportion.", "The states at the Fermi level are averaged over about 0.1 eV.", "The formation energy is relative to ω-Zr (lower in r²SCAN than its usual form), bcc Ta and graphite.", "Our list of phases has no other structure of this formula, so none was compared."], "values": {"formation_energy_eV_per_atom": -0.48, "energy_above_hull_meV_per_atom": 67, "cohesive_energy_eV_per_atom": 7.78, "band_gap_eV": 0.0, "states_at_fermi_level_per_eV_per_atom": 0.55, "unenhanced_sommerfeld_coefficient_mJ_per_K2_per_mol_of_atoms": 1.29, "density_g_per_cm3": 11.87, "volume_Å3_per_atom": 16.26, "magnetic_order": "none", "formation_energy_with_spin_orbit_eV_per_atom": -0.481, "band_gap_with_spin_orbit_eV": 0.0, "states_at_fermi_level_with_spin_orbit_per_eV_per_atom": 0.56, "dimensions_of_bonding": 3, "is_polar": false, "nearest_neighbours_Å": {"Ta–C": 2.14, "Zr–C": 2.42}, "neighbours": {"Zr": "2 C at 2.42 Å (180° apart), 2 Zr at 3.08 Å and 12 Ta (8 at 3.23 and 4 at 3.26 Å)", "Ta": "2 C at 2.14 Å (92° apart), 5 Ta (2 at 2.79, 1 at 2.98 and 2 at 3.08 Å) and 6 Zr (4 at 3.23 and 2 at 3.26 Å)", "C": "4 Ta at 2.14 Å and 2 Zr at 2.42 Å [CTa₄Zr₂ octahedron]"}, "lowest_mixture_of_other_formulas": [{"formula": "Zr3C2", "space_group": "Fddd", "share_of_atoms": 0.417, "formation_energy_eV_per_atom": -0.885, "structure_is_from": "OQMD"}, {"formula": "Ta", "space_group": "P-42_1m", "share_of_atoms": 0.333, "formation_energy_eV_per_atom": -0.01, "lies_below_the_elements_reference": true, "structure_is_from": "the Materials Project"}, {"formula": "Ta2C", "space_group": "P-3m1", "share_of_atoms": 0.25, "formation_energy_eV_per_atom": -0.698, "structure_is_from": "the Materials Project"}], "energy_above_that_mixture_meV_per_atom": 67}, "structure": {"cell": {"a": 4.834, "b": 8.729, "c": 3.083}, "sites": [["Zr", "2a", 0, 0, 0], ["Ta", "4j", 0, 0.3296, 0.5], ["C", "2b", 0.5, 0, 0]], "relaxed_in": "r²SCAN", "before_relaxation": {"source": "a calculated one from the Alexandria database", "space_group": "Cmmm", "cell": {"a": 4.843, "b": 8.795, "c": 3.089}, "sites": [["Zr", "2a", 0, 0, 0], ["Ta", "4j", 0, 0.3299, 0.5], ["C", "2b", 0.5, 0, 0]]}}, "notes_on_the_results": {"notes": ["No lower state came from starting with parallel or opposed spins."]}, "run_times": {"relaxation_and_ground_state": ["The learned potential PET-MAD, first guess at the structure, which DFT may not use (4 atoms): 12 s on 4 vCPUs (AMD EPYC).", "r²SCAN single point, 10 runs: from 4 s (4 atoms, 144 k-points, spin-polarised) to 34 s (8 atoms, 256 k-points, spin-polarised, light settings) on 4 vCPUs, summing to 2.0 min.", "r²SCAN relaxation, 2 runs (4 atoms): 13 s (540 k-points, 6 steps) and 23 s (3,200 k-points, 5 steps) on 4 vCPUs.", "r²SCAN single point with band energies (4 atoms, 648 k-points, bands at 509 k-points): 8 s on 4 vCPUs (AMD EPYC 9R45).", "r²SCAN single point with density of states (4 atoms, 2,400 k-points): 14 s on 4 vCPUs (Intel Xeon 6975P-C).", "r²SCAN+SOC single point with density of states (4 atoms, 2,400 k-points): 31 s on 4 vCPUs (AMD EPYC 9R45).", "Together these used 15 vCPU-minutes."]}}